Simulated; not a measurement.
{"step": "Ru(acac)2(CO)* → Ru(acac)(CO)* + acac*", "abbreviations": {"acac": "acetylacetonate, C5H7O2"}, "face": "Ru(0001)", "about": "Part of a network of reactions for the thermal atomic layer deposition of Ru on itself. The slab was cut from the crystal at rev-vdW-DF2's lattice (a = 2.711, c = 4.276 Å), and is 6.4 Å thick, with its lowest 50% of atoms held. In rev-vdW-DF2's tests of this slab with Cl, CO and an adatom, a finer k-mesh than the energies' moved an energy of adsorption by up to 0.01 eV (0.5%), a wider cell (where the site was the same) by 0.01 eV (0.6%), and more held layers by 0.07 eV (3.3%), where the percentages are of those energies' mean size.", "method": "Plane-wave PAW DFT in our DFT code. rev-vdW-DF2 made the structures and vibrations, from starts that learned potentials proposed, and r²SCAN+rVV10, optB88-vdW and RPBE are single points on those structures. optB88-vdW is close kin to rev-vdW-DF2, so their agreement shows little, and RPBE has no dispersion, so it binds large fragments too weakly. A star marks what is adsorbed. Each fragment is alone in its cell on a clean face, where a film that grows is crowded and rough. Energies are electronic, with no zero-point energy unless they say so. The slab is Ru100, with its lowest 50 atoms held, in a cell of 1.59 nm² by 27.5 Å, with a dipole correction. Its k-mesh is 2×2 shifted for structures and 3×3 shifted for energies, which are extrapolated from a Gaussian smearing of 0.2 eV. Each energy had a search for lower electronic states. rev-vdW-DF2's also tested for a magnet, and the other methods have spin only where it found one. Wavenumbers are with the slab held still, so by the reduced mass the stretch of a bond to one of its atoms is too low, by up to about half where that atom is much the lighter. Reactants and products are each at their lowest found, and apart, from runs that aren't among those timed here. Atoms count as bonded within 1.22 times the sum of their covalent radii plus 0.1 Å, and hollows of different stacking aren't told apart.", "search": "The learned potential PET-MAD began 32 scans, and refined the lowest, which it also tried at 24 other places. Another learned potential climbed from 32 copies of the lowest tops. DFT tried 1 of the lowest paths, and a lower one may exist. Moves between sites and conformers are taken to be faster than the step. One calculator jumped between all these structures, which is the likely cause of any warning on its trajectory's energy.", "known_errors": ["Against 15 barriers of small molecules on Ru, Rh, Ir and NiAl, derived from measurements (three are those of functionals that match molecular beams, one of them RPBE), the mean absolute error was 0.41 eV (46% of the mean size) in rev-vdW-DF2, 0.50 (55%) in r²SCAN+rVV10, 0.35 (39%) in optB88-vdW and 0.16 (18%) in RPBE. On average rev-vdW-DF2 put the 7 from the gas 0.56 eV (77%) too low, the 5 splittings on the surface 0.29 eV (31%) too low and the 3 recombinations 0.28 eV (22%) too high. In rev-vdW-DF2, 29 differences between them of over 0.2 eV (0.87 on average) were 58% off, and 86% had the right sign. So rev-vdW-DF2 missed our pass mark (0.2 eV and 25%, with differences under 50% off and 85% right in sign). RPBE met it. Trends between faces are barely tested. No measured case had a halogen, a precursor or a large ligand, or was on Mo or a silicide.", "In all 26 whole reactions that were checked against tabulated enthalpies (of metal halides, carbonyls and RuO₄), all four methods put the way from the gaseous precursor to the film too far uphill, by a mean 1.6 to 1.9 eV a molecule (47% to 57% of the mean size). Their spread doesn't show this error, and how it's shared among the steps is unknown.", "A random 162 steps were searched again on PET-MAD alone, about three times as hard and from another seed. In rev-vdW-DF2 its top was over 0.1 eV lower (about 14% of a typical barrier) in 24, and that much higher in 11. Only 10 of the lower ones were converged saddles that lead to the products, and those were at most 0.5 eV lower.", "As a test of the program alone, VASP made r²SCAN+rVV10 single points on the same structures for 1099 steps of smaller fragments without spin. Its barriers differed from our DFT code's by a mean 0.004 eV (0.6% of their mean size), and by at most 0.03."], "outcome": "The top is a saddle that was converged on DFT's forces, with a negative curvature along its mode. DFT relaxations from its two sides gave the structures before and after it. Those could stop at 0.05 eV/Å, so either may be a shelf and no true minimum.", "top_above_the_reactants_eV": {"rev-vdW-DF2": 0.48, "r²SCAN+rVV10": 0.55, "optB88-vdW": 0.45, "RPBE": 0.22, "range": "0.33 eV, 78% of their mean size (0.10 eV without RPBE)"}, "reaction_energy_eV": {"rev-vdW-DF2": -0.18, "r²SCAN+rVV10": 0.02, "optB88-vdW": -0.23, "RPBE": -1.04, "range": "1.06 eV, 288% of their mean size (0.25 eV without RPBE)", "signs": "too near zero to tell"}, "rates": {"about": "By transition-state theory, at kT/h over the highest in free energy of the top and the two sides, with no tunnelling, diffusion or count of equivalent paths. Where two fragments meet, a constant is per site, and is to be multiplied by both coverages. The adsorbate's atoms vibrate harmonically on a rigid slab, with imaginary modes and those under 50 cm⁻¹ raised to that, which understates the entropy of what is loosely bound.", "°C": [200, 300, 400], "forward": {"rev-vdW-DF2_zero_point_change_to_the_top_eV": -0.02, "rev-vdW-DF2_prefactor_over_the_top_at_300_°C_per_s": "5.0e+12", "log10_rate_constant_per_s": {"rev-vdW-DF2": [7.8, 8.7, 9.3], "r²SCAN+rVV10": [7.0, 8.0, 8.8], "optB88-vdW": [8.1, 9.0, 9.5], "RPBE": [10.6, 11.0, 11.3], "range": [3.6, 3.0, 2.5], "range_without_RPBE": [1.1, 1.0, 0.7]}}, "backward": {"rev-vdW-DF2_zero_point_change_to_the_top_eV": -0.09, "rev-vdW-DF2_prefactor_over_the_top_at_300_°C_per_s": "2.3e+12", "log10_rate_constant_per_s": {"rev-vdW-DF2": [6.2, 7.3, 8.1], "r²SCAN+rVV10": [7.6, 8.5, 9.1], "optB88-vdW": [6.1, 7.2, 8.0], "RPBE": [-0.1, 2.1, 3.6], "range": [7.7, 6.4, 5.5], "range_without_RPBE": [1.5, 1.3, 1.1]}}}, "in_rev-vdW-DF2": {"apart": {"Ru(acac)2(CO)*": "Ru to 2 Ru; C to 1 Ru (×4); O to 1 Ru (×3); H to 1 Ru", "Ru(acac)(CO)*": "Ru to 3 Ru; O to 1 Ru; C to 1 Ru", "acac*": "C to 1 Ru (×2); O to 2 Ru (×2); C to 2 Ru"}, "along_the_path": {"before": {"eV_against_the_top_on_the_structures_mesh": -0.48, "parting_Ru1–O21_Å": 2.14, "bonded": "Ru to 2 Ru; C to 1 Ru (×5); O to 1 Ru (×3); H to 1 Ru"}, "top": {"eV_against_the_top_on_the_structures_mesh": 0.0, "parting_Ru1–O21_Å": 2.95, "bonded": "Ru to 3 Ru; C to 1 Ru (×3); H to 1 Ru (×2); O to 1 Ru (×2)"}, "after": {"eV_against_the_top_on_the_structures_mesh": -0.12, "parting_Ru1–O21_Å": 3.55, "bonded": "Ru to 3 Ru; C to 1 Ru (×3); H to 1 Ru (×2); O to 1 Ru (×2)"}}, "at_the_top": {"bonds_to_the_slab_Å": {"Ru1–Ru(s)": [2.44, 2.64, 2.77], "C8–Ru(s)": [2.37], "H19–Ru(s)": [1.97], "O21–Ru(s)": [2.1], "C22–Ru(s)": [2.2], "H26–Ru(s)": [1.94], "O29–Ru(s)": [2.07], "C30–Ru(s)": [1.98]}, "own_bonds_Å": {"C2–C6": 1.5, "Ru1–O7": 2.09, "C6–O7": 1.27, "C6–C8": 1.45, "C8–C10": 1.44, "C10–C11": 1.5, "Ru1–O15": 2.03, "C10–O15": 1.28, "C16–H19": 1.15, "C16–C20": 1.5, "C20–O21": 1.31, "C20–C22": 1.44, "C22–C24": 1.45, "C24–C25": 1.5, "C25–H26": 1.16, "C24–O29": 1.31, "Ru1–C30": 2.03, "C30–O31": 1.19}, "bader_charge_e": -1.01, "bader_charges_e": {"Ru1": 0.69, "C2": 0.01, "C6": 0.78, "O7": -1.11, "C8": -0.14, "C10": 0.75, "C11": 0.0, "O15": -1.06, "C16": -0.04, "C20": 0.67, "O21": -1.07, "C22": -0.13, "C24": 0.67, "C25": -0.05, "O29": -1.06, "C30": 0.69, "O31": -1.1}, "work_function_eV": {"clean": 5.29, "with_it": 4.25}, "d_band_centre_of_the_bonded_atoms_when_clean_eV": -1.46, "largest_move_of_a_slab_atom_Å": 0.16, "wavenumbers_cm-1": "66i 53 56 76 80 90 100 108 124 132 138 147 158 161 165 171 201 209 224 233 254 267 269 273 318 324 333 373 388 406 409 414 426 440 460 468 512 561 566 582 606 658 783 813 865 889 892 917 946 956 968 978 980 990 994 997 1126 1149 1167 1225 1256 1273 1326 1330 1336 1346 1353 1383 1384 1388 1399 1412 1413 1417 1436 1464 1478 1493 1755 2230 2350 2920 2922 2942 2958 2979 2995 3031 3041 3046 3046 3050 3060", "structure_Å": "Ru1 0.00 0.00 2.09; C2 4.11 0.43 3.41; H3 4.37 -0.61 3.19; H4 4.12 0.57 4.51; H5 4.86 1.09 2.95; C6 2.72 0.75 2.92; O7 1.82 -0.14 3.10; C8 2.42 2.09 2.47; H9 3.23 2.80 2.62; C10 1.12 2.60 2.83; C11 0.98 3.99 3.36; H12 1.70 4.67 2.88; H13 1.21 3.97 4.44; H14 -0.04 4.36 3.23; O15 0.06 1.88 2.85; C16 2.27 -3.14 2.64; H17 3.04 -3.89 2.87; H18 2.09 -2.48 3.50; H19 2.71 -2.37 1.91; C20 0.97 -3.75 2.21; O21 -0.07 -2.95 2.11; C22 0.87 -5.19 2.22; H23 1.74 -5.71 2.64; C24 -0.36 -5.94 2.18; C25 -0.31 -7.38 2.63; H26 -0.66 -8.17 1.86; H27 0.68 -7.69 2.99; H28 -1.08 -7.52 3.41; O29 -1.54 -5.39 2.07; C30 -1.95 -0.55 2.11; O31 -2.63 -0.72 3.07; Ru(s) -1.70 -0.54 0.14; Ru(s) 1.08 -0.51 -0.03; Ru(s) -0.29 1.81 0.01; Ru(s) 2.46 1.82 0.11; Ru(s) 2.48 -2.87 0.03; Ru(s) -0.29 -2.88 0.02; Ru(s) 1.10 -5.25 0.04; Ru(s) -0.28 -7.64 0.04; Ru(s) -1.68 -5.24 0.02"}}, "notes": ["Whatever has over nine atoms other than H is in a wider cell than the rest. Each energy is taken against its own cell's clean slab."], "run_times": ["a search for a fragment's poses with the learned potential PET-MAD (131 atoms): 721 s on 16 vCPUs (AMD EPYC).", "a search for a step's saddles with the learned potential PET-MAD (131 atoms): 3,111 s on 16 vCPUs (AMD EPYC).", "rev-vdW-DF2 search for a saddle and its ends in our DFT code, with the learned potential PET-MAD choosing the steps (131 atoms): 1,531 s on 16 vCPUs (AMD EPYC).", "rev-vdW-DF2 relaxation of a slab in our DFT code (100 atoms): 82 s on 16 vCPUs (AMD EPYC).", "rev-vdW-DF2 single point on a slab in our DFT code, with a search for lower electronic states, 3 runs (100 to 131 atoms): 43 to 1,145 s each on 16 vCPUs (AMD EPYC).", "r²SCAN+rVV10 single point on a slab in our DFT code, with a search for lower electronic states, 2 runs (100 to 131 atoms): 330 to 573 s each on 16 vCPUs (AMD EPYC).", "optB88-vdW single point on a slab in our DFT code, with a search for lower electronic states, 2 runs (100 to 131 atoms): 94 to 128 s each on 16 vCPUs (AMD EPYC).", "RPBE single point on a slab in our DFT code, with a search for lower electronic states, 2 runs (100 to 131 atoms): 73 to 121 s each on 16 vCPUs (AMD EPYC).", "searches for saddles and their ends with a learned potential, and not DFT (131 atoms): 34 s on one shared H100.", "rev-vdW-DF2 force constants of an adsorbate by finite differences in our DFT code, 6 runs (131 atoms): 1,116 to 1,846 s each on 16 vCPUs (AMD EPYC)."]}